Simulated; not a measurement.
{"formula": "Cs2NaRhH6", "space_group": "P-3m1", "property": "band gap", "method": {"name": "HSE06, without phonons or spin–orbit coupling, but for the values that name the coupling", "program": "dft", "known_error": "In our tests on 13 compounds of Ru, Rh or Os without moments, to which it gave under 2.3 eV, HSE06's gap was always wider than the measured one, by 0.35 eV on average."}, "notes": ["If this gap lies between the filled and the empty d levels of Rh, excitations within that shell can absorb light far below it.", "The change that spin–orbit coupling makes to the gap is from HSE06 made self-consistent with it."], "structure": {"cell": {"a": 6.345, "c": 5.561}, "sites": [["Cs", "2d", "1/3", "2/3", 0.2931], ["Na", "1a", 0, 0, 0], ["Rh", "1b", 0, 0, 0.5], ["H", "6i", 0.1259, 0.8741, 0.6701]], "relaxed_in": "r²SCAN", "starting_structure": "a calculated one from the Alexandria database"}, "values": {"band_gap_eV": 4.4, "gap_type": "indirect", "valence_top_at": "Γ", "conduction_bottom_at": "M", "least_direct_gap_eV": 4.44, "least_direct_gap_at": "M", "band_gap_with_spin_orbit_eV": 4.29, "valence_top_with_spin_orbit_at": "A", "least_direct_gap_with_spin_orbit_eV": 4.36}, "ground_state": {"method": "r²SCAN", "program": "dft", "energy_above_hull_meV_per_atom": 0, "band_gap_eV": 3.27, "magnetic_order": "none"}, "run_times": {"this_property": ["HSE06 single point with band energies (10 atoms, 36 k-points, bands at 2 k-points): 9 s on 16 vCPUs (AMD EPYC).", "r²SCAN+SOC single point with band energies (10 atoms, 36 k-points, with a search for the band edges over many further k-points): 7 s on 16 vCPUs (AMD EPYC).", "HSE06+SOC single point with band energies (10 atoms, 36 k-points, bands at 1 k-point): 31 s on 16 vCPUs (Intel Xeon).", "Together these used 13 vCPU-minutes."]}}